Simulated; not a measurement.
{"formula": "GdCr2Si2", "space_group": "I4/mmm", "property": "Mössbauer parameters", "of": {"nucleus": "155Gd"}, "method": {"name": "r²SCAN", "program": "dft", "known_error": "In our tests its isomer shifts missed 17 measured ones by 0.02 mm/s on average, of a range of 0.7."}, "notes": ["The parameters are for atoms at rest. Velocities are for the γ ray of 86.5 keV. The coupling is eQVzz, for the ground level's tabulated quadrupole moment Q of +1270 mb (Stone, IAEA, INDC(NDS)-0833, 2021).", "The isomer shift is against a source in SmPd₃, from the density at the nucleus by a straight line that is fitted to the measured shifts of 17 sites. Thirteen of those sites are in closely related silicides, and none is in an oxide. In our tests on three metals, Vzz was 0.4 to 1.6 times the measured one.", "Spin–orbit coupling is left out, which can move the gradients at and beside Gd. In our tests it moved some heavy elements' by next to nothing, and Bi's in Bi₂Se₃ by over half.", "The gradients are those of the magnetic state, whose order, uneven filling of the orbitals or slight distortion can give a site a gradient or an asymmetry that the structure's symmetry forbids.", "The remaining notes are on the crystal's structure and ground state.", "r²SCAN can give a metal moments that are too large, or that the real one lacks, and can choose the wrong order.", "r²SCAN's large moments on Cr made several metals' volumes over 5% too large in our tests."], "caution": "The crystal's structure or ground state is in some doubt; see the notes after the results.", "values": {"sites": {"Gd": {"isomer_shift_mm_per_s": 0.52, "quadrupole_coupling_mm_per_s": -1.75, "Vzz_1e21_V_per_m2": -3.97, "asymmetry": 0, "Vzz_axis": "along c"}}}, "structure": {"cell": {"a": 4.009, "c": 10.713}, "sites": [["Gd", "2a", 0, 0, 0], ["Cr", "4d", 0, 0.5, 0.25], ["Si", "4e", 0, 0, 0.3881]], "relaxed_in": "r²SCAN", "starting_structure": "a calculated one from the Materials Project"}, "ground_state": {"method": "r²SCAN", "program": "dft", "energy_above_hull_meV_per_atom": 0, "magnetic_order": "ferrimagnetic", "kind_of_order_is_decided_in_this_method": false}, "notes_on_the_results": {"notes": ["No hyperfine field is given, since in our tests at Eu and Gd its contact part was 3 to 8 times the whole measured field.", "The remaining notes are on the crystal's structure and ground state.", "The magnetic order is undecided, since most of the net moment is that of Gd spins, alone or in chains or layers, on which the other spins' couplings largely cancel, and no order was obtained that differs only in that these alternate."]}, "run_times": {"this_property": ["r²SCAN single point with electric field gradients (5 atoms, 4,608 k-points, spin-polarised): 84 s on 16 vCPUs (AMD EPYC).", "r²SCAN single point with electric field gradients (5 atoms, 2,048 k-points, spin-polarised): 2.0 min on 4 vCPUs (AMD EPYC).", "Together these used 30 vCPU-minutes."]}}